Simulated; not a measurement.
{"formula": "BaCu2S3", "space_group": "Immm", "property": "band gap", "method": {"name": "HSE06, without phonons or spin–orbit coupling", "program": "dft", "known_error": "In our tests HSE06 closed several narrow gaps, of up to 0.3 eV, and an optical one of 0.75 eV. A zero can also be false where the real crystal has a lower symmetry."}, "notes": ["The calculation keeps the crystal's symmetry, so it could miss a gap that needs orbitals or charges to order, or atoms to pair."], "values": {"band_gap_eV": 0.0}, "structure": {"cell": {"a": 4.16, "b": 4.783, "c": 12.2}, "sites": [["Ba", "2a", 0, 0, 0], ["Cu", "4i", 0, 0, 0.3088], ["S", "2c", 0.5, 0.5, 0], ["S", "4j", 0.5, 0, 0.2235]], "relaxed_in": "r²SCAN", "starting_structure": "a calculated one from the Alexandria database"}, "ground_state": {"method": "r²SCAN", "program": "dft", "energy_above_hull_meV_per_atom": 54, "band_gap_eV": 0.0, "magnetic_order": "none"}, "notes_on_the_results": {"notes": ["The remaining notes are on the crystal's structure and ground state.", "The crystal's relaxation began in space group Pmmn with 12 atoms in the primitive cell, and ended within 0.03 Å of the higher symmetry of space group Immm."]}, "run_times": {"this_property": ["HSE06 single point with band energies (6 atoms, 144 k-points, bands at 7 k-points): 47 s on 16 vCPUs (AMD EPYC).", "HSE06 single point (6 atoms, 144 k-points): 27 s on 16 vCPUs (AMD EPYC).", "Together these used 20 vCPU-minutes."]}}